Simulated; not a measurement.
{"title": "On bare MgO(100), BBr₃ converts the oxide: one Mg atom leaves with Br ligands, and the rest of the reagent stays", "sort": "conversion", "process": "A model of a step in thermal atomic layer etching. Materials and reagents are varied systematically, so this pair needn't be a known or workable etch.", "surface": "bare MgO(100). The reacting atom is one of the top Mg atoms, chosen for its low coordination. It starts with 5 O as neighbours.", "notation": "Each energy is that of its equation's right side less the left, so it's negative where energy is released. What isn't in square brackets is a gas.", "series": [{"series": "On oxides, BBr₃ converts the oxide: a metal atom leaves with Br ligands, and the rest of the reagent stays", "what_changes": "the surface", "here": "bare MgO(100)"}, {"series": "On the (100) face of a rock-salt oxide, BBr₃ converts the oxide: a metal atom leaves with Br ligands, and the rest of the reagent stays", "what_changes": "the compound", "here": "MgO"}], "method": {"slab": "The slab was cut from the bulk crystal, with 3 planes, of which the lowest is held. Its back is bare and relaxed. For this record DFT relaxed all but the 32 held atoms of the slab's 96 (Mg₄₈O₄₈), in a periodic cell of 11.87 by 11.87 Å at 90° (1.41 nm²) that is 25 Å high.", "dft": "Plane-wave PAW DFT in our DFT code, with a cutoff of 570 eV (around which the plane waves fade out), the Γ point alone, Gaussian smearing of 0.02 eV and a dipole correction. Each gas is one molecule in a box, at the same cutoff. Structures were converged on r²SCAN+rVV10's own forces, to 0.03 eV/Å unless a doubt says otherwise, by our optimiser, in which a learned potential only chooses the next point. Each energy is then a single point with a search for lower electronic states, magnetic ones included. The values in HSE06-D3(BJ), rev-vdW-DF2, RPBE and ωB97M-V are such single points on r²SCAN+rVV10's structures, and not those methods' own minima or saddles. RPBE has no dispersion term, so can put a state that dispersion binds, as it does a large adsorbed molecule, far too high.", "search": "Each changed surface was searched with the potential PET-MAD-S 1.6, learned from r²SCAN without spin, with D3(BJ) added, in 432 relaxations from random starts, short hot dynamics, ligands placed anew and hops of anions. Only forms in which every ligand is whole and bonded to some metal atom or the new centre, and no other metal atom has moved by over 1.6 Å, were counted. Those counts include a deeper search, from new starts and with more moves of anions, for the surface with 1 B in place of its Mg atom, and 1 Br adsorbed. Molecules' shapes and spins were searched with the learned potential OrbMol-v2. DFT relaxed the lowest one or few of each, and its own lowest is given. A lower form may exist."}, "known_errors": ["This sort of step hasn't been checked against measurements on surfaces.", "A search with twice the effort and another seed led DFT to a form of one of the changed surfaces over 0.1 eV lower in 11 of 46 repeated cases (by up to 1.33 eV). Those repeats were made without any deeper search. On halides, slabs with 1.5 to 2.1 times the atoms changed 12 cases' energies by 0.076 eV on average (2.1% of their mean size), and by at most 0.22. VASP, on the same structures and where it found the same total moments, changed 26 cases' energies by 0.035 eV on average (1.3% of their mean size), and by at most 0.18. A finer k-mesh changed 24 cases' energies by 0.007 eV on average (0.2% of their mean size), and by at most 0.08.", "With two or more ligands on the atom, one search alone can miss a far lower form. ", "Molecules and crystals passed our check of the changes between like cases, against measured or tabulated enthalpies, which include the vibrations that these energies lack. r²SCAN+rVV10's mean errors, with their shares of the enthalpies' mean size, were 0.17 eV (5%) for 19 sublimations of halides, 0.10 eV (9%) for 13 gaseous dimers and adducts, 0.31 eV (33%) for 9 gas reactions that each exchange two to four F for Cl (half of it from InF₃ alone) and 0.33 eV (35%) for 4 reactions that form gaseous acetylacetonates. In the first two groups its values mostly lie above the enthalpies. On r²SCAN+rVV10's structures the four shares were 4, 8, 50 and 52% in HSE06-D3(BJ); 11, 10, 39 and 46% in rev-vdW-DF2; 43, 42, 41 and 53% in RPBE; 4, 5, 35 and 24% in ωB97M-V.", "Energies are electronic ones, extrapolated to no smearing, with no zero-point, thermal or entropy terms and no spin–orbit coupling. They hold for this slab and coverage, and the slab's size wasn't varied for this case.", "These are differences between minima. No barrier was calculated, nor any decomposition of the ligands, and each gas is the one written molecule, though some would condense or form larger ones.", "A conversion counts from the free reagent and the bare surface, so it includes the binding of all that stays. The merely adsorbed reagent may lie far lower, so a negative value doesn't show that the oxide is etched."], "values": [{"quantity": "energy of the conversion", "definition": "[the starting surface] + BBr₃ → [the surface with 1 B in place of its Mg atom, and 1 Br adsorbed] + MgBr₂", "eV": {"r²SCAN+rVV10": 0.15, "HSE06-D3(BJ)": 0.14, "rev-vdW-DF2": 0.2, "RPBE": 0.18, "ωB97M-V": -0.04}, "agreement": "The 4 methods with dispersion disagree on the sign, and span 0.24 eV, or 160% of r²SCAN+rVV10's value. RPBE, without dispersion, has the same sign as r²SCAN+rVV10."}], "states": {"about": "All of these are r²SCAN+rVV10's, unless a key names another method. An atom's number is its place in the cell, and a bonded neighbour is any atom within about 1.3 times the sum of the covalent radii. A slab's gap and edges are those of the whole thin slab at its k-points, surface states and underside included, so they aren't the material's own. Where a molecule has no bound empty level, its LUMO is a state of its box. The dipole is the whole cell's, and is positive where its positive end is on top. Numbers differ from state to state. Positions are those of the reacting atom, its ligands and their bonded neighbours, or of the atoms around a vacancy, with the vacuum along +z.", "each": [{"state": "the starting surface", "formula": "Mg₄₈O₄₈", "bonded_neighbours_Å": {"Mg74": "O58 2.08, O90 2.10, O89 2.10, O85 2.10, O86 2.10"}, "bonds_that_tie_it_to_the_surface_Å": {"Mg74": [2.08, 2.1, 2.1, 2.1, 2.1]}, "bader_charges_e": {"Mg74": 1.74}, "gap_eV": {"r²SCAN+rVV10": 4.09, "HSE06-D3(BJ)": 4.89}, "band_edges_from_the_vacuum_eV": {"r²SCAN+rVV10": {"highest_filled": -5.45, "lowest_empty": -1.36}, "HSE06-D3(BJ)": {"highest_filled": -6.1, "lowest_empty": -1.22}}, "dipole_e_Å": 0.0, "positions_Å": "O58 5.91 2.96 8.12; Mg74 5.91 2.96 10.20; O85 4.43 1.48 10.24; O86 4.43 4.44 10.24; O89 7.40 1.48 10.24; O90 7.40 4.44 10.24"}, {"state": "BBr₃", "formula": "BBr₃", "bonded_neighbours_Å": {"B1": "Br4 1.90, Br3 1.90, Br2 1.90"}, "bader_charges_e": {"B1": 1.73, "Br4": -0.58}}, {"state": "the surface with 1 B in place of its Mg atom, and 1 Br adsorbed", "formula": "Mg₄₇BO₄₈Br", "other_starts_relaxed_by_dft_lie_higher_by_eV": [0.0, 0.34, 0.35], "bonded_neighbours_Å": {"B96": "O88 1.37, O89 1.39, O58 1.44, Mg42 2.37, Mg41 2.40"}, "bonds_that_tie_it_to_the_surface_Å": {"B96": [1.37, 1.39, 1.44]}, "ligands'_bonds_to_metal_atoms_Å": ["Br: Br97–Mg76 2.66, Br97–Mg77 2.80"], "bader_charges_e": {"B96": 2.4, "Br97": -0.87}, "gap_eV": {"r²SCAN+rVV10": 3.59, "HSE06-D3(BJ)": 4.25}, "band_edges_from_the_vacuum_eV": {"r²SCAN+rVV10": {"highest_filled": -6.0, "lowest_empty": -2.4}, "HSE06-D3(BJ)": {"highest_filled": -6.55, "lowest_empty": -2.3}}, "dipole_e_Å": -0.9, "positions_Å": "Mg41 7.47 1.38 8.04; Mg42 7.46 4.53 8.03; O58 5.98 3.00 8.34; Mg76 8.98 -0.09 10.43; Mg77 9.00 2.86 10.47; O88 7.16 1.77 10.02; O89 7.20 4.17 10.09; B96 6.64 2.98 9.62; Br97 8.60 1.22 12.71"}, {"state": "MgBr₂", "formula": "MgBr₂", "bonded_neighbours_Å": {"Mg1": "Br3 2.31, Br2 2.31"}, "bader_charges_e": {"Mg1": 1.67, "Br2": -0.83, "Br3": -0.83}, "homo_lumo_gap_eV": {"r²SCAN+rVV10": 5.36, "HSE06-D3(BJ)": 5.79}, "positions_Å": "Mg1 8.01 8.00 8.50; Br2 8.53 7.86 6.25; Br3 7.49 8.15 10.75"}]}, "run_times": ["r²SCAN+rVV10 relaxation in our DFT code, with the learned potential PET-MAD choosing the steps, 5 runs (96 to 97 atoms): 31 to 257 s each on 16 vCPUs (AMD EPYC, Intel Xeon).", "r²SCAN+rVV10 single point in our DFT code, with a search for lower electronic states, 5 runs (96 to 97 atoms): 44 to 166 s each on 16 vCPUs (AMD EPYC, Intel Xeon).", "search for low forms with the learned potential PET-MAD and D3(BJ), 4 runs (97 atoms): 785 to 1,869 s each on 16 vCPUs (AMD EPYC, Intel Xeon).", "search for low forms with the learned potential PET-MAD and D3(BJ) (96 atoms): 1,757 s on 32 vCPUs (AMD EPYC).", "rev-vdW-DF2 single point in our DFT code, with a search for lower electronic states, 2 runs (96 to 97 atoms): 24 to 50 s each on 16 vCPUs (AMD EPYC, AMD EPYC 9R45).", "RPBE single point in our DFT code, with a search for lower electronic states, 2 runs (96 to 97 atoms): 19 to 44 s each on 16 vCPUs (AMD EPYC, Intel Xeon).", "HSE06-D3(BJ) single point in our DFT code, with a search for lower electronic states (96 atoms): 13 s on one H100.", "ωB97M-V single point in our DFT code, with a search for lower electronic states (96 atoms): 21 s on one H200.", "search for a molecule's low forms with the learned potential OrbMol-v2, 2 runs (3 to 4 atoms): 10 to 11 s each on 8 vCPUs (AMD EPYC, Intel Xeon).", "r²SCAN+rVV10 relaxation of a molecule in our DFT code, with the learned potential OrbMol-v2 choosing the steps, 2 runs (3 to 4 atoms): 14 to 32 s each on 16 vCPUs (AMD EPYC, Intel Xeon).", "r²SCAN+rVV10 single point of a molecule in our DFT code, with a search for lower electronic states, 2 runs (3 to 4 atoms): 32 to 34 s each on 8 vCPUs (AMD EPYC).", "rev-vdW-DF2 single point of a molecule in our DFT code, with a search for lower electronic states, 2 runs (3 to 4 atoms): 21 to 52 s each on 8 vCPUs (AMD EPYC, Intel Xeon).", "RPBE single point of a molecule in our DFT code, with a search for lower electronic states, 2 runs (3 to 4 atoms): 10 to 11 s each on 8 vCPUs (AMD EPYC).", "HSE06-D3(BJ) single point of a molecule in our DFT code, with a search for lower electronic states (4 atoms): 11 s on one H200.", "ωB97M-V single point of a molecule in our DFT code, with a search for lower electronic states (4 atoms): 12 s on one H200.", "HSE06-D3(BJ) single point in our DFT code, with a search for lower electronic states (97 atoms): 255 s on 16 vCPUs (AMD EPYC).", "ωB97M-V single point in our DFT code, with a search for lower electronic states (97 atoms): 1,030 s on 16 vCPUs (AMD EPYC).", "HSE06-D3(BJ) single point of a molecule in our DFT code, with a search for lower electronic states (3 atoms): 26 s on 8 vCPUs (AMD EPYC).", "ωB97M-V single point of a molecule in our DFT code, with a search for lower electronic states (3 atoms): 59 s on 8 vCPUs (AMD EPYC)."]}